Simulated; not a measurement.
{"material": "amorphous Si₁O₀.₄₄N₁.₀₄ on GaSb", "family": "amorphous insulators on silicon, germanium and other cubic channels", "design": {"channel": "GaSb", "host": "Si", "guest": null, "share": 0.5, "nitrogen": 0.7}, "what": "one periodic stack of amorphous Si₁O₀.₄₄N₁.₀₄ and GaSb(001), with two interfaces", "formula": "Ga48N88O38Sb40Si79", "method": "A stack is periodic, with two abrupt interfaces on GaSb(001), and has no native oxide, interlayer, hydrogen or fixed charge. Both of the channel's faces end in Ga. The insulator has just enough extra anions to take the electrons of the faces' cut bonds. The insulator was melted and quenched between the faces by the learned potential PET-MAD, with every mass set to 25 u, under restraints that keep the channel whole, its back bonds free of anions, the anions apart and the film unpolarised. Then r²SCAN relaxed it for up to about eight steps at one k-point, with the channel's inner planes held, and lined up the two sides by the potentials at their atoms. The insulator's edges are medians over 5 cells of the glass alone, which PET-MAD quenched and r²SCAN relaxed. They are from PBE0 with 1/ε∞ of exact exchange, in one snapshot of PET-MAD's zero-point and 300 K vibrations. The channel's edges are HSE06's at r²SCAN's lattice, with the valence edge raised as spin–orbit coupling raises r²SCAN's. The code is our DFT code, but for the channel's lattice and spin–orbit shift and the glass's ε∞, which are VASP's.", "check_against_measurements": {"summary": "This method failed its check, against internal photoemission from one group on 12 channels and photoemission from seven groups on silicon. Between channels, a change in the insulator's conduction edge over the channel's valence edge was 0.68 eV off (root mean square), where 0.5 was allowed and predicting no change gives 0.70. A change of insulator was 0.69 eV off for electrons, against 0.64, and 0.87 for holes, against 0.92. Without silica, both were about twice as far off as predicting no change. Against internal photoemission, the conduction edges of insulators other than silica lay 0.5 eV too low on silicon, on average, and 0.5 eV too high on germanium. Barriers for holes were 0.7 eV too high on average, and Al₂O₃'s and HfO₂'s on silicon 0.9 to 2.3 eV too high. Nine of the alloy channels weren't compared, SiGe among them. The channel's gap, which the barrier for electrons subtracts, is unchecked, as are the density, the permittivity and the bonds.", "properties": {}}, "caveats": ["The potential feels no long-range field, and it sets where the ions near the interface end up, and so the interface's dipole. Melting eight pairs again in r²SCAN moved their mean barriers by up to 0.7 eV, and the standard errors leave that out.", "A stack has a gap if r²SCAN gives it over 0.3 eV at its one k-point. The others are averaged in, and the mean is unsound if they are the majority.", "By our own rule, a cell is partly crystallised if its cations' strongest Bragg peak is over half a perfect crystal's. Glassy ones have 0.15 to 0.4 of it, and some lie between.", "The hybrid's gaps of these glasses can miss those of real films by about 2 eV either way. Silica's is 9.9 eV against a measured 8.9 (Afanas'ev and Stesmans, 2000)."], "this_stack": {"electron_barrier_ev": null, "hole_barrier_ev": null, "r2scan_gap_at_one_k_point_ev": 0.202}, "mean_of_all_stacks": {"electron_barrier_ev": null, "hole_barrier_ev": null, "percent_with_a_gap": 20.0}, "partly_crystallised": false, "strongest_bragg_peak_of_the_cations": 0.127, "mean_atom_of_the_channel_faces": {"bonds_to_insulator_anions": 1.562, "bonds_to_insulator_cations": 0.062, "bonds_along_the_face": 0.0, "share_with_under_four_bonds": 0.5}, "largest_force_left_ev_angstrom": 0.028, "quench_ps": 13.8, "structure_from_learned_potential": {"lattice_angstrom": [[12.272, 0.0, 0.0], [0.0, 12.272, 0.0], [0.0, 0.0, 34.435]], "sites_fractional": [["Ga", 0.9592, 0.9619, 0.4383], ["Ga", 0.2932, 0.2669, 0.4424], ["Ga", 0.9789, 0.4592, 0.4436], ["Ga", 0.2613, 0.7115, 0.4569], ["Ga", 0.4939, 0.0073, 0.502], ["Ga", 0.7675, 0.2855, 0.4554], ["Ga", 0.4735, 0.4815, 0.4298], ["Ga", 0.6768, 0.7069, 0.4375], ["Sb", 0.1278, 0.3617, 0.3991], ["Sb", 0.3931, 0.1067, 0.4052], ["Sb", 0.1303, 0.8588, 0.4089], ["Sb", 0.357, 0.6253, 0.3937], ["Sb", 0.633, 0.368, 0.3996], ["Sb", 0.8602, 0.1265, 0.4039], ["Sb", 0.5955, 0.8874, 0.4067], ["Sb", 0.8664, 0.6153, 0.4038], ["Ga", 0.9941, 0.2415, 0.3575], ["Ga", 0.25, 0.0002, 0.3608], ["Ga", 0.9974, 0.7454, 0.3599], ["Ga", 0.2372, 0.4904, 0.3538], ["Ga", 0.4951, 0.2404, 0.3579], ["Ga", 0.7398, 0.9897, 0.3593], ["Ga", 0.5005, 0.7548, 0.3568], ["Ga", 0.751, 0.4984, 0.3555], ["Sb", 0.125, 0.125, 0.3118], ["Sb", 0.375, 0.375, 0.3118], ["Sb", 0.125, 0.625, 0.3118], ["Sb", 0.375, 0.875, 0.3118], ["Sb", 0.625, 0.125, 0.3118], ["Sb", 0.875, 0.375, 0.3118], ["Sb", 0.625, 0.625, 0.3118], ["Sb", 0.875, 0.875, 0.3118], ["Ga", 0.0, 0.0, 0.2673], ["Ga", 0.25, 0.25, 0.2673], ["Ga", 0.0, 0.5, 0.2673], ["Ga", 0.25, 0.75, 0.2673], ["Ga", 0.5, 0.0, 0.2673], ["Ga", 0.75, 0.25, 0.2673], ["Ga", 0.5, 0.5, 0.2673], ["Ga", 0.75, 0.75, 0.2673], ["Sb", 0.125, 0.375, 0.2227], ["Sb", 0.375, 0.125, 0.2227], ["Sb", 0.125, 0.875, 0.2227], ["Sb", 0.375, 0.625, 0.2227], ["Sb", 0.625, 0.375, 0.2227], ["Sb", 0.875, 0.125, 0.2227], ["Sb", 0.625, 0.875, 0.2227], ["Sb", 0.875, 0.625, 0.2227], ["Ga", 0.0, 0.25, 0.1782], ["Ga", 0.25, 0.0, 0.1782], ["Ga", 0.0, 0.75, 0.1782], ["Ga", 0.25, 0.5, 0.1782], ["Ga", 0.5, 0.25, 0.1782], ["Ga", 0.75, 0.0, 0.1782], ["Ga", 0.5, 0.75, 0.1782], ["Ga", 0.75, 0.5, 0.1782], ["Sb", 0.125, 0.125, 0.1336], ["Sb", 0.375, 0.375, 0.1336], ["Sb", 0.125, 0.625, 0.1336], ["Sb", 0.375, 0.875, 0.1336], ["Sb", 0.625, 0.125, 0.1336], ["Sb", 0.875, 0.375, 0.1336], ["Sb", 0.625, 0.625, 0.1336], ["Sb", 0.875, 0.875, 0.1336], ["Ga", 0.0093, 0.9958, 0.0907], ["Ga", 0.2378, 0.2612, 0.0867], ["Ga", 0.0031, 0.4959, 0.0845], ["Ga", 0.2389, 0.7584, 0.0887], ["Ga", 0.4859, 0.0139, 0.0932], ["Ga", 0.7471, 0.2588, 0.089], ["Ga", 0.5098, 0.4881, 0.0902], ["Ga", 0.7551, 0.7492, 0.0898], ["Sb", 0.1263, 0.3783, 0.0352], ["Sb", 0.3911, 0.147, 0.0436], ["Sb", 0.129, 0.8876, 0.0378], ["Sb", 0.383, 0.6294, 0.0535], ["Sb", 0.6434, 0.3986, 0.0393], ["Sb", 0.8775, 0.1208, 0.0527], ["Sb", 0.6293, 0.8999, 0.0571], ["Sb", 0.8791, 0.6437, 0.0393], ["Ga", 0.9602, 0.2586, 0.0047], ["Ga", 0.2836, 0.0083, 0.002], ["Ga", 0.9494, 0.8196, 0.9952], ["Ga", 0.3363, 0.56, 0.9864], ["Ga", 0.578, 0.2166, 0.0066], ["Ga", 0.7467, 0.0104, 0.0085], ["Ga", 0.541, 0.7431, 0.0234], ["Ga", 0.7232, 0.5785, 0.9903], ["N", 0.9786, 0.8414, 0.934], ["Si", 0.9726, 0.7205, 0.9039], ["N", 0.8261, 0.661, 0.7694], ["Si", 0.863, 0.0219, 0.6941], ["N", 0.5836, 0.628, 0.7544], ["O", 0.0036, 0.6775, 0.8192], ["N", 0.6761, 0.5166, 0.8758], ["Si", 0.341, 0.616, 0.8421], ["N", 0.3994, 0.8405, 0.6382], ["N", 0.3929, 0.8966, 0.8842], ["O", 0.5734, 0.7041, 0.9016], ["Si", 0.2339, 0.3817, 0.7442], ["O", 0.3608, 0.4018, 0.9226], ["Si", 0.1844, 0.2579, 0.5261], ["N", 0.8796, 0.2582, 0.5962], ["Si", 0.9525, 0.402, 0.8503], ["N", 0.7755, 0.6539, 0.5628], ["O", 0.2589, 0.5138, 0.7442], ["Si", 0.7276, 0.1496, 0.5299], ["O", 0.7347, 0.483, 0.7467], ["Si", 0.5396, 0.8811, 0.6361], ["N", 0.7606, 0.6354, 0.6849], ["N", 0.0982, 0.9751, 0.6587], ["O", 0.3478, 0.0559, 0.748], ["N", 0.2002, 0.7293, 0.7653], ["Si", 0.7433, 0.7808, 0.6689], ["Si", 0.6828, 0.7019, 0.7823], ["O", 0.676, 0.4974, 0.5105], ["Si", 0.2906, 0.9001, 0.611], ["Si", 0.8958, 0.5802, 0.575], ["Si", 0.9584, 0.3785, 0.5141], ["Si", 0.4692, 0.6608, 0.4968], ["N", 0.1727, 0.1395, 0.7104], ["N", 0.5277, 0.242, 0.8412], ["Si", 0.5225, 0.6925, 0.9446], ["N", 0.8569, 0.4998, 0.6173], ["Si", 0.8617, 0.785, 0.5024], ["Si", 0.2551, 0.3288, 0.9083], ["N", 0.7414, 0.2713, 0.7971], ["Si", 0.4618, 0.0153, 0.8713], ["Si", 0.6583, 0.1522, 0.7251], ["Si", 0.9372, 0.5915, 0.7917], ["Si", 0.394, 0.4152, 0.5073], ["N", 0.5833, 0.0491, 0.89], ["Si", 0.3815, 0.2218, 0.8476], ["N", 0.7573, 0.8808, 0.8946], ["N", 0.4178, 0.1783, 0.6899], ["N", 0.1861, 0.6189, 0.4933], ["Si", 0.5147, 0.1537, 0.656], ["Si", 0.4014, 0.5204, 0.9061], ["Si", 0.7585, 0.1853, 0.9435], ["N", 0.918, 0.342, 0.7471], ["Si", 0.493, 0.532, 0.6283], ["Si", 0.3519, 0.0397, 0.7938], ["Si", 0.1105, 0.2491, 0.685], ["N", 0.2562, 0.392, 0.5255], ["N", 0.2149, 0.8036, 0.9245], ["O", 0.287, 0.6033, 0.8922], ["O", 0.4126, 0.6025, 0.6569], ["N", 0.8018, 0.7979, 0.6266], ["N", 0.5842, 0.4342, 0.6443], ["Si", 0.9314, 0.1789, 0.6329], ["Si", 0.6374, 0.3624, 0.6809], ["Si", 0.8103, 0.5856, 0.7275], ["N", 0.0669, 0.6237, 0.9134], ["N", 0.9794, 0.0135, 0.7258], ["O", 0.1502, 0.4012, 0.9214], ["O", 0.9171, 0.0933, 0.8018], ["O", 0.6684, 0.1274, 0.5711], ["Si", 0.2621, 0.0839, 0.914], ["O", 0.1831, 0.3525, 0.7875], ["Si", 0.4741, 0.2796, 0.7232], ["N", 0.2775, 0.0426, 0.6151], ["O", 0.8106, 0.9452, 0.7722], ["N", 0.5623, 0.2155, 0.7569], ["N", 0.3161, 0.92, 0.5607], ["N", 0.6783, 0.2518, 0.9124], ["N", 0.6389, 0.816, 0.757], ["O", 0.2596, 0.9285, 0.8055], ["N", 0.3373, 0.2921, 0.7388], ["Si", 0.6402, 0.377, 0.5279], ["N", 0.0333, 0.8955, 0.7935], ["N", 0.4441, 0.5774, 0.9475], ["Si", 0.0052, 0.983, 0.6252], ["N", 0.4563, 0.0867, 0.5521], ["Si", 0.7157, 0.9199, 0.7402], ["Si", 0.5913, 0.6143, 0.8646], ["N", 0.8468, 0.6748, 0.8906], ["N", 0.241, 0.5428, 0.8192], ["N", 0.8676, 0.2787, 0.9603], ["O", 0.2375, 0.2112, 0.9297], ["O", 0.8964, 0.4409, 0.8944], ["N", 0.8913, 0.3564, 0.4709], ["N", 0.202, 0.5833, 0.9635], ["N", 0.5695, 0.6866, 0.53], ["Si", 0.1784, 0.4884, 0.5034], ["Si", 0.1993, 0.6668, 0.923], ["N", 0.5461, 0.4036, 0.7174], ["O", 0.3879, 0.725, 0.5683], ["O", 0.0429, 0.8095, 0.8704], ["N", 0.6136, 0.2206, 0.6834], ["N", 0.0513, 0.4617, 0.4946], ["N", 0.6996, 0.2662, 0.5059], ["O", 0.4331, 0.7952, 0.9538], ["N", 0.8647, 0.1034, 0.5359], ["Si", 0.1119, 0.0052, 0.7046], ["Si", 0.9824, 0.8059, 0.8257], ["O", 0.6996, 0.039, 0.5043], ["N", 0.8886, 0.0488, 0.6458], ["N", 0.1647, 0.7792, 0.5404], ["Si", 0.6, 0.4871, 0.7523], ["N", 0.4576, 0.5541, 0.862], ["O", 0.4485, 0.4427, 0.5956], ["N", 0.5975, 0.7996, 0.6766], ["Si", 0.9353, 0.9914, 0.7722], ["O", 0.5055, 0.3632, 0.5272], ["N", 0.8034, 0.8583, 0.5428], ["N", 0.1241, 0.3684, 0.7122], ["N", 0.7356, 0.113, 0.8498], ["O", 0.8552, 0.824, 0.8321], ["O", 0.5742, 0.4192, 0.7928], ["N", 0.5425, 0.0284, 0.6323], ["Si", 0.5996, 0.2869, 0.7979], ["N", 0.3863, 0.3833, 0.4597], ["N", 0.7886, 0.8994, 0.6986], ["Si", 0.1795, 0.1424, 0.6085], ["Si", 0.5544, 0.3573, 0.6035], ["Si", 0.721, 0.0164, 0.8856], ["O", 0.1925, 0.8085, 0.6144], ["N", 0.8266, 0.9032, 0.982], ["O", 0.3294, 0.162, 0.8094], ["N", 0.0216, 0.6569, 0.5712], ["Si", 0.8525, 0.357, 0.7911], ["Si", 0.1994, 0.4081, 0.8293], ["Si", 0.344, 0.8712, 0.9292], ["N", 0.6662, 0.7099, 0.8337], ["N", 0.7864, 0.5092, 0.9479], ["Si", 0.8305, 0.511, 0.6649], ["Si", 0.8167, 0.9775, 0.5168], ["Si", 0.8616, 0.2775, 0.7058], ["N", 0.5981, 0.8303, 0.5919], ["O", 0.2439, 0.7228, 0.6814], ["Si", 0.3741, 0.7273, 0.6682], ["N", 0.8863, 0.4795, 0.8154], ["O", 0.9926, 0.4604, 0.9644], ["Si", 0.1064, 0.8919, 0.9093], ["N", 0.7772, 0.3751, 0.6798], ["N", 0.5145, 0.227, 0.6132], ["N", 0.4083, 0.7644, 0.7171], ["N", 0.2316, 0.1712, 0.5622], ["N", 0.3692, 0.7617, 0.4937], ["Si", 0.3086, 0.1591, 0.7199], ["Si", 0.8422, 0.9254, 0.9339], ["O", 0.6335, 0.0241, 0.7335], ["N", 0.3658, 0.736, 0.8256], ["Si", 0.3067, 0.7959, 0.5378], ["N", 0.3702, 0.1199, 0.8824], ["Si", 0.3716, 0.8628, 0.8358], ["N", 0.6756, 0.3718, 0.5764], ["O", 0.5537, 0.6267, 0.6048], ["N", 0.0393, 0.2701, 0.5349], ["N", 0.9152, 0.2831, 0.8324], ["N", 0.3227, 0.9971, 0.9503], ["N", 0.1908, 0.9064, 0.7299], ["Si", 0.1619, 0.8646, 0.7756], ["Si", 0.5479, 0.7524, 0.7241], ["Si", 0.6246, 0.186, 0.8748], ["O", 0.0823, 0.4218, 0.8518], ["Si", 0.5461, 0.109, 0.5878], ["O", 0.4086, 0.5468, 0.5095], ["Si", 0.099, 0.5074, 0.9426], ["O", 0.1703, 0.2395, 0.6416], ["Si", 0.8291, 0.1771, 0.8223], ["Si", 0.7858, 0.544, 0.8993], ["N", 0.969, 0.7098, 0.4949], ["Si", 0.768, 0.7708, 0.8629], ["N", 0.8086, 0.059, 0.9238], ["N", 0.924, 0.5261, 0.7033], ["Si", 0.6936, 0.6251, 0.5241], ["N", 0.2817, 0.3242, 0.8589], ["N", 0.7992, 0.1502, 0.7152], ["Si", 0.8804, 0.409, 0.9444], ["O", 0.5416, 0.6268, 0.4572], ["Si", 0.2646, 0.7814, 0.7231], ["Si", 0.7467, 0.7922, 0.5834], ["O", 0.2158, 0.2094, 0.4843], ["Si", 0.1848, 0.5896, 0.7738], ["N", 0.9715, 0.2457, 0.6748], ["N", 0.0335, 0.1159, 0.5999], ["Si", 0.3263, 0.0602, 0.5662], ["N", 0.8735, 0.9104, 0.4783], ["O", 0.0084, 0.8861, 0.5927], ["N", 0.0501, 0.5409, 0.7655], ["O", 0.7504, 0.7015, 0.4879], ["Si", 0.0785, 0.6823, 0.5201], ["Si", 0.9578, 0.1823, 0.5608], ["N", 0.1468, 0.0153, 0.9018], ["N", 0.6866, 0.136, 0.9846], ["Si", 0.0104, 0.4436, 0.7299], ["Si", 0.0921, 0.7826, 0.5837], ["Si", 0.5211, 0.7231, 0.5746], ["Si", 0.8183, 0.3867, 0.5879], ["N", 0.4477, 0.9762, 0.8215], ["N", 0.8889, 0.4498, 0.55], ["N", 0.6151, 0.6856, 0.9815]]}, "structure_after_r2scan": {"lattice_angstrom": [[12.272, 0.0, 0.0], [0.0, 12.272, 0.0], [0.0, 0.0, 34.435]], "sites_fractional": [["Ga", 0.9622, 0.9612, 0.4391], ["Ga", 0.2898, 0.2637, 0.4436], ["Ga", 0.9779, 0.4653, 0.4452], ["Ga", 0.2626, 0.714, 0.4568], ["Ga", 0.4961, 0.0065, 0.5025], ["Ga", 0.7709, 0.2835, 0.4557], ["Ga", 0.4699, 0.4717, 0.4273], ["Ga", 0.6745, 0.7156, 0.4388], ["Sb", 0.128, 0.3641, 0.3989], ["Sb", 0.3892, 0.1063, 0.4023], ["Sb", 0.1314, 0.8576, 0.4097], ["Sb", 0.3602, 0.6248, 0.3945], ["Sb", 0.6373, 0.3682, 0.4002], ["Sb", 0.8642, 0.1269, 0.4053], ["Sb", 0.5994, 0.8929, 0.4025], ["Sb", 0.8655, 0.6198, 0.4036], ["Ga", 0.9942, 0.2417, 0.3578], ["Ga", 0.2468, 0.9943, 0.3599], ["Ga", 0.9988, 0.7472, 0.36], ["Ga", 0.2398, 0.4924, 0.354], ["Ga", 0.4993, 0.2432, 0.3578], ["Ga", 0.7456, 0.9974, 0.3583], ["Ga", 0.5002, 0.7535, 0.3562], ["Ga", 0.7516, 0.5003, 0.3556], ["Sb", 0.125, 0.125, 0.3118], ["Sb", 0.375, 0.375, 0.3118], ["Sb", 0.125, 0.625, 0.3118], ["Sb", 0.375, 0.875, 0.3118], ["Sb", 0.625, 0.125, 0.3118], ["Sb", 0.875, 0.375, 0.3118], ["Sb", 0.625, 0.625, 0.3118], ["Sb", 0.875, 0.875, 0.3118], ["Ga", 0.0, 0.0, 0.2673], ["Ga", 0.25, 0.25, 0.2673], ["Ga", 0.0, 0.5, 0.2673], ["Ga", 0.25, 0.75, 0.2673], ["Ga", 0.5, 0.0, 0.2673], ["Ga", 0.75, 0.25, 0.2673], ["Ga", 0.5, 0.5, 0.2673], ["Ga", 0.75, 0.75, 0.2673], ["Sb", 0.125, 0.375, 0.2227], ["Sb", 0.375, 0.125, 0.2227], ["Sb", 0.125, 0.875, 0.2227], ["Sb", 0.375, 0.625, 0.2227], ["Sb", 0.625, 0.375, 0.2227], ["Sb", 0.875, 0.125, 0.2227], ["Sb", 0.625, 0.875, 0.2227], ["Sb", 0.875, 0.625, 0.2227], ["Ga", 0.0, 0.25, 0.1782], ["Ga", 0.25, 0.0, 0.1782], ["Ga", 0.0, 0.75, 0.1782], ["Ga", 0.25, 0.5, 0.1782], ["Ga", 0.5, 0.25, 0.1782], ["Ga", 0.75, 0.0, 0.1782], ["Ga", 0.5, 0.75, 0.1782], ["Ga", 0.75, 0.5, 0.1782], ["Sb", 0.125, 0.125, 0.1336], ["Sb", 0.375, 0.375, 0.1336], ["Sb", 0.125, 0.625, 0.1336], ["Sb", 0.375, 0.875, 0.1336], ["Sb", 0.625, 0.125, 0.1336], ["Sb", 0.875, 0.375, 0.1336], ["Sb", 0.625, 0.625, 0.1336], ["Sb", 0.875, 0.875, 0.1336], ["Ga", 0.0098, 0.9962, 0.0904], ["Ga", 0.2384, 0.2604, 0.0869], ["Ga", 0.0026, 0.4972, 0.084], ["Ga", 0.2391, 0.7577, 0.0885], ["Ga", 0.4867, 0.013, 0.0927], ["Ga", 0.7482, 0.258, 0.0889], ["Ga", 0.5103, 0.4878, 0.0901], ["Ga", 0.7548, 0.7498, 0.0896], ["Sb", 0.1281, 0.3783, 0.0349], ["Sb", 0.3932, 0.1485, 0.0427], ["Sb", 0.1287, 0.8869, 0.0369], ["Sb", 0.3813, 0.6263, 0.0527], ["Sb", 0.645, 0.3986, 0.0388], ["Sb", 0.8763, 0.1194, 0.0518], ["Sb", 0.6288, 0.8994, 0.0555], ["Sb", 0.8784, 0.6442, 0.0383], ["Ga", 0.9608, 0.2583, 0.0039], ["Ga", 0.2851, 0.0095, 0.0014], ["Ga", 0.9507, 0.8195, 0.9948], ["Ga", 0.3381, 0.5568, 0.9852], ["Ga", 0.579, 0.2185, 0.0051], ["Ga", 0.7456, 0.0097, 0.0068], ["Ga", 0.5392, 0.7418, 0.0226], ["Ga", 0.7227, 0.5767, 0.9897], ["N", 0.9804, 0.8411, 0.9337], ["Si", 0.9737, 0.7204, 0.9036], ["N", 0.8279, 0.6595, 0.769], ["Si", 0.8656, 0.0212, 0.6938], ["N", 0.5864, 0.6269, 0.7534], ["O", 0.0058, 0.6773, 0.8189], ["N", 0.6785, 0.5161, 0.8744], ["Si", 0.3424, 0.6165, 0.8415], ["N", 0.4022, 0.8377, 0.637], ["N", 0.3936, 0.8961, 0.8838], ["O", 0.5753, 0.7038, 0.9012], ["Si", 0.2356, 0.3812, 0.7438], ["O", 0.3606, 0.4025, 0.9219], ["Si", 0.1861, 0.2567, 0.5264], ["N", 0.8821, 0.257, 0.5954], ["Si", 0.9549, 0.4012, 0.8498], ["N", 0.7779, 0.6538, 0.5615], ["O", 0.2609, 0.5133, 0.7434], ["Si", 0.7297, 0.1496, 0.5299], ["O", 0.736, 0.4816, 0.7455], ["Si", 0.542, 0.8791, 0.6356], ["N", 0.7649, 0.6352, 0.6839], ["N", 0.1032, 0.9762, 0.6575], ["O", 0.3499, 0.0552, 0.7476], ["N", 0.2024, 0.7282, 0.7644], ["Si", 0.7465, 0.7802, 0.6684], ["Si", 0.6853, 0.7009, 0.7818], ["O", 0.6794, 0.4973, 0.5085], ["Si", 0.293, 0.8985, 0.6108], ["Si", 0.8967, 0.5793, 0.5745], ["Si", 0.9609, 0.3774, 0.5141], ["Si", 0.4718, 0.6647, 0.4947], ["N", 0.1753, 0.1383, 0.7096], ["N", 0.5298, 0.24, 0.8403], ["Si", 0.5239, 0.6918, 0.9442], ["N", 0.858, 0.4997, 0.6166], ["Si", 0.8627, 0.7848, 0.502], ["Si", 0.2555, 0.3285, 0.9079], ["N", 0.7446, 0.2697, 0.7968], ["Si", 0.4633, 0.0144, 0.871], ["Si", 0.6605, 0.1509, 0.7244], ["Si", 0.9399, 0.5912, 0.7912], ["Si", 0.3962, 0.4142, 0.505], ["N", 0.5853, 0.0485, 0.889], ["Si", 0.3834, 0.2208, 0.8473], ["N", 0.7606, 0.881, 0.8938], ["N", 0.4203, 0.1769, 0.6895], ["N", 0.1846, 0.6194, 0.4909], ["Si", 0.5169, 0.1523, 0.6557], ["Si", 0.4033, 0.5203, 0.9053], ["Si", 0.7597, 0.1857, 0.943], ["N", 0.9202, 0.341, 0.7464], ["Si", 0.4947, 0.5305, 0.6276], ["Si", 0.3537, 0.0395, 0.7934], ["Si", 0.1126, 0.2482, 0.6847], ["N", 0.26, 0.3913, 0.5232], ["N", 0.2164, 0.8028, 0.9235], ["O", 0.2881, 0.6035, 0.8913], ["O", 0.4132, 0.6014, 0.6555], ["N", 0.8039, 0.7966, 0.6258], ["N", 0.5868, 0.4338, 0.6435], ["Si", 0.9336, 0.1776, 0.6327], ["Si", 0.6401, 0.3612, 0.6802], ["Si", 0.8115, 0.585, 0.7271], ["N", 0.0679, 0.6232, 0.9126], ["N", 0.9822, 0.0118, 0.725], ["O", 0.1499, 0.3994, 0.9212], ["O", 0.9197, 0.0926, 0.8013], ["O", 0.6711, 0.1266, 0.5709], ["Si", 0.2638, 0.0835, 0.9134], ["O", 0.1851, 0.3524, 0.7871], ["Si", 0.4762, 0.2791, 0.7228], ["N", 0.2805, 0.0413, 0.6147], ["O", 0.8134, 0.9452, 0.771], ["N", 0.5662, 0.2152, 0.756], ["N", 0.3181, 0.9199, 0.5601], ["N", 0.6805, 0.2513, 0.9115], ["N", 0.6425, 0.8143, 0.7557], ["O", 0.2606, 0.9293, 0.8048], ["N", 0.3391, 0.2922, 0.7375], ["Si", 0.6431, 0.3779, 0.5271], ["N", 0.0349, 0.8944, 0.7927], ["N", 0.4459, 0.5769, 0.9466], ["Si", 0.0075, 0.982, 0.6249], ["N", 0.4594, 0.0855, 0.5514], ["Si", 0.718, 0.9192, 0.7394], ["Si", 0.5931, 0.6142, 0.8643], ["N", 0.8484, 0.6745, 0.8896], ["N", 0.2435, 0.5421, 0.8185], ["N", 0.8689, 0.2788, 0.9595], ["O", 0.2399, 0.2108, 0.9292], ["O", 0.8978, 0.4401, 0.8937], ["N", 0.8941, 0.3573, 0.4702], ["N", 0.2039, 0.5815, 0.9623], ["N", 0.5698, 0.6839, 0.529], ["Si", 0.1807, 0.49, 0.5031], ["Si", 0.2004, 0.6659, 0.9223], ["N", 0.5482, 0.4029, 0.7163], ["O", 0.3888, 0.7228, 0.5667], ["O", 0.0448, 0.8101, 0.87], ["N", 0.6167, 0.2194, 0.6824], ["N", 0.0539, 0.4607, 0.4946], ["N", 0.7014, 0.2657, 0.5053], ["O", 0.4336, 0.794, 0.9533], ["N", 0.8669, 0.1033, 0.5346], ["Si", 0.1147, 0.0044, 0.7039], ["Si", 0.9843, 0.8058, 0.8252], ["O", 0.7001, 0.0392, 0.504], ["N", 0.8918, 0.0475, 0.6453], ["N", 0.1657, 0.7801, 0.5385], ["Si", 0.6018, 0.4857, 0.7515], ["N", 0.4592, 0.555, 0.8612], ["O", 0.4506, 0.4411, 0.5947], ["N", 0.6, 0.7979, 0.6756], ["Si", 0.9381, 0.991, 0.7717], ["O", 0.5084, 0.3662, 0.5247], ["N", 0.8047, 0.8581, 0.542], ["N", 0.1261, 0.3676, 0.7117], ["N", 0.7383, 0.1119, 0.8496], ["O", 0.8569, 0.8232, 0.8313], ["O", 0.5761, 0.4169, 0.7917], ["N", 0.5442, 0.0268, 0.6313], ["Si", 0.603, 0.2852, 0.7973], ["N", 0.3878, 0.3741, 0.4577], ["N", 0.7904, 0.8987, 0.6976], ["Si", 0.1812, 0.1404, 0.6088], ["Si", 0.5563, 0.3562, 0.6032], ["Si", 0.7227, 0.0159, 0.8855], ["O", 0.1957, 0.8055, 0.6127], ["N", 0.8278, 0.9018, 0.9813], ["O", 0.331, 0.1618, 0.8089], ["N", 0.0223, 0.6579, 0.5689], ["Si", 0.8559, 0.3551, 0.7908], ["Si", 0.2013, 0.408, 0.8289], ["Si", 0.3448, 0.8702, 0.9287], ["N", 0.6678, 0.7098, 0.8331], ["N", 0.7873, 0.5092, 0.947], ["Si", 0.8325, 0.5102, 0.6647], ["Si", 0.8171, 0.9774, 0.5163], ["Si", 0.8642, 0.2765, 0.7052], ["N", 0.5997, 0.8285, 0.5908], ["O", 0.2462, 0.7236, 0.6806], ["Si", 0.3763, 0.7262, 0.6676], ["N", 0.8901, 0.4781, 0.8146], ["O", 0.9931, 0.4611, 0.9637], ["Si", 0.1079, 0.8911, 0.9092], ["N", 0.78, 0.3729, 0.6784], ["N", 0.5165, 0.2257, 0.6125], ["N", 0.4112, 0.7636, 0.7161], ["N", 0.2338, 0.1704, 0.5621], ["N", 0.3703, 0.7639, 0.4928], ["Si", 0.3109, 0.1583, 0.7196], ["Si", 0.844, 0.9251, 0.9335], ["O", 0.6354, 0.0225, 0.7319], ["N", 0.3641, 0.7368, 0.8246], ["Si", 0.3081, 0.7966, 0.5372], ["N", 0.3718, 0.1187, 0.8819], ["Si", 0.372, 0.8628, 0.8355], ["N", 0.677, 0.3717, 0.5754], ["O", 0.555, 0.6241, 0.6033], ["N", 0.0413, 0.2685, 0.5341], ["N", 0.9187, 0.2819, 0.832], ["N", 0.3233, 0.9962, 0.9497], ["N", 0.1926, 0.905, 0.7291], ["Si", 0.1638, 0.8636, 0.7749], ["Si", 0.551, 0.751, 0.7233], ["Si", 0.6264, 0.1853, 0.874], ["O", 0.0845, 0.4223, 0.8514], ["Si", 0.5488, 0.1076, 0.5877], ["O", 0.411, 0.5464, 0.502], ["Si", 0.0999, 0.5071, 0.9419], ["O", 0.1713, 0.2389, 0.641], ["Si", 0.8322, 0.1761, 0.8224], ["Si", 0.7867, 0.5442, 0.8986], ["N", 0.9698, 0.7103, 0.4921], ["Si", 0.7696, 0.7708, 0.8623], ["N", 0.8099, 0.0588, 0.9236], ["N", 0.9255, 0.5243, 0.7028], ["Si", 0.6948, 0.6242, 0.5236], ["N", 0.2828, 0.3233, 0.8584], ["N", 0.8012, 0.1495, 0.7141], ["Si", 0.8814, 0.4094, 0.9438], ["O", 0.5449, 0.6437, 0.4545], ["Si", 0.2672, 0.7808, 0.7226], ["Si", 0.7476, 0.7917, 0.583], ["O", 0.2146, 0.2051, 0.4844], ["Si", 0.187, 0.5885, 0.7733], ["N", 0.974, 0.2447, 0.6741], ["N", 0.0356, 0.1146, 0.599], ["Si", 0.3292, 0.06, 0.5664], ["N", 0.8713, 0.9101, 0.4771], ["O", 0.0115, 0.8862, 0.5916], ["N", 0.0522, 0.5417, 0.7645], ["O", 0.7511, 0.7025, 0.4871], ["Si", 0.0779, 0.6837, 0.5187], ["Si", 0.9601, 0.181, 0.5606], ["N", 0.1484, 0.0148, 0.901], ["N", 0.6861, 0.1361, 0.9833], ["Si", 0.0128, 0.4429, 0.7296], ["Si", 0.0943, 0.7829, 0.5823], ["Si", 0.5218, 0.7215, 0.5738], ["Si", 0.8199, 0.3856, 0.5878], ["N", 0.4489, 0.9754, 0.8211], ["N", 0.8903, 0.4482, 0.5496], ["N", 0.6164, 0.6858, 0.9809]]}, "definitions": "The barrier for holes is the channel's valence edge less the insulator's, and that for electrons is the insulator's conduction edge less the channel's. By our own rule, the glass's valence edge passes over one filled level for every 20 anions, which in oxides usually puts it 0.2 to 0.7 eV under the highest, and with nitrogen can put it further. Its conduction edge passes over up to as many empty levels that are spread over fewer than ten atoms.", "notes_on_the_results": {"why_null": "Most of this design's stacks have no gap, so charge can cross their interfaces and pin the line-up. The mean barriers are left null, as are those of each stack with no gap."}, "run_times": ["r²SCAN and HSE06 on the channel's crystal in our DFT code (8 atoms): 64 s on 16 vCPUs (AMD EPYC).", "melt, quench and vibrations of the glass with PET-MAD, 6 runs (129 atoms): 2,822 to 3,154 s each on 4 vCPUs (AMD EPYC).", "r²SCAN relaxation of the glass in our DFT code, 5 runs (129 atoms): 83 to 142 s each on 16 vCPUs (AMD EPYC, Intel Xeon).", "levels of the glass in our DFT code, once with HSE06 and twice with dielectric-dependent PBE0, 5 runs (129 atoms): 141 to 441 s each on 16 vCPUs (AMD EPYC, Intel Xeon).", "r²SCAN relaxation of the glass in our DFT code, with no result: 363 s on 16 vCPUs (Intel Xeon).", "melt and quench of the insulator on the channel with PET-MAD, 10 runs (293 atoms): 664 to 1,988 s each on 16 vCPUs (AMD EPYC, Intel Xeon).", "r²SCAN relaxation of the stack in our DFT code, 10 runs (293 atoms): 359 to 579 s each on 16 vCPUs (AMD EPYC, Intel Xeon)."]}